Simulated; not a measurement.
{"material": "amorphous SiO₂/largely crystalline HfO₂ with an oxide layer of 75% Gd and 25% Mg", "family": "dipole layers between amorphous silica and largely crystalline hafnia", "design": {"dopant": "Gd", "codopant": "Mg", "share": 25}, "added_cations_1e14_per_cm2": {"Gd": 5.44, "Mg": 1.81}, "method": "Learned potentials made this structure. NEP89 quenched the two films, and PET-MAD relaxed them, and then, with every mass set to 25 u, melted the middle of the stack at 5000 K, held it at 3200 K for 4.5 ps, cooled it to 1400 K in 9 ps and then to 100 K, and relaxed it. r²SCAN in VASP at 420 eV (PAW, Γ point, dipole correction) then relaxed it for up to 12 steps, towards 0.12 eV/Å. Atoms tagged 0 stayed where the potentials put them, and those tagged 2 moved as one body. A threshold shift is the vacuum step of a blank, which is the same stack with a layer of HfO₂, less this stack's. The learned potential is poor for open 4f shells, so it melted Y in place of Gd, and only the DFT relaxation tells the two apart. There Gd is trivalent, with its 4f electrons held in the core, so their levels are left out of the gap. Our DFT code has no PAW file of Eu, Gd or Yb with 4f in the core, so VASP calculated these cells. The undoped ones are our DFT code's.", "check_against_measurements": "This method missed its check: for six elements, differences between mean shifts were 0.32 V off, where 0.25 was allowed and predicting no change gives 0.44. That supports a large change's direction, and not its size. The other quantities are unchecked. Measured with Gd alone, in other stacks: about −0.35 V from a cap of unknown dose, though +0.11 V without the gate's silicon overlayer (Caraveo-Frescas et al., Applied Physics Letters, 2012).", "limits": "There is no silicon channel, gate metal or fixed charge, and the layer was put at the interface by hand. The potentials have no explicit long-range electrostatics. PET-MAD's energies favour large dipoles more than r²SCAN's do, so it probably exaggerates differences between layers. The slab's free faces can set its gap. The melt's height is fixed by an assumed volume for each oxide, which the added thickness mostly repeats.", "note": "This is one small glass. Its step scatters from glass to glass by 0.6 to 1.2 V, depending on the layer, so only the mean of many is a prediction. A state's shares are of its weight inside VASP's PAW spheres, and another division would give other shares.", "zero_of_the_shifts": "The blank only adds HfO₂ to HfO₂, which should shift nothing, yet its vacuum step lies 0.26 ± 0.05 V from that of the stack with no layer, for an unknown cause. So the zero of these shifts is unsure by about that much, and those from the blank were mostly more negative than the measured ones.", "threshold_shift_of_all_cells_V": {"mean": -0.456, "standard_error": 0.075, "cells": 126, "mean_from_the_stack_with_no_layer": -0.186}, "r2SCAN": {"vacuum_step_hafnia_less_silica_eV": -0.4, "slab_gap_eV": 4.311, "highest_filled_state_shares": {"O": 0.91, "Si": 0.0, "Hf": 0.03, "Gd": 0.05, "Mg": 0.01}, "lowest_empty_state_shares": {"O": 0.26, "Si": 0.06, "Hf": 0.55, "Gd": 0.1, "Mg": 0.03}, "threshold_shift_V": -1.144, "largest_force_left_eV_per_angstrom": 0.174, "dopants": {"Gd": {"effective_coordination_number": 5.45, "oxygen_bond_angstrom": 2.302, "share_of_its_oxygens_on_Si": 0.4, "share_of_its_oxygens_on_Hf": 0.7}, "Mg": {"effective_coordination_number": 4.43, "oxygen_bond_angstrom": 2.068, "share_of_its_oxygens_on_Si": 0.6, "share_of_its_oxygens_on_Hf": 0.3}}, "Si_O_Si_bridges": 41, "oxygens_on_one_Si": 14, "O_O_bonds": 0}, "structure_from_the_learned_potentials": {"cell_angstrom": [10.5, 10.5, 29.0], "elements": "O Si Si Si O O O Si O O O O O O O Si O O Si Si O O Si O O Si O O Si O Si O Si O Si O O O Si O O O O O Si Si O O O Si O O O O Si O O Si O O O O O Si O Si O Si Si Si O O O O O Hf O Hf O O Hf Hf Hf Hf Hf O O O Hf O O O O Hf O Hf O O O O O O O O O O O O O Hf O Hf Hf O Hf Hf O O O O Hf Hf O O O Hf O O Hf O Hf Hf Hf O O O Hf O O O O Hf O O Gd O Mg O Gd O O O O Mg Gd O O O Gd Gd O O Gd", "tags": "1110101001101010110001001000111010000111111011110110101010000101001110101111211111112121212222212212122212221221222111112111222111222211221221211111111111111111111", "positions_angstrom": [[7.917, 5.466, 14.866], [6.358, 9.43, 10.41], [8.813, 6.749, 14.515], [6.634, 8.382, 7.437], [7.269, 1.844, 11.972], [3.826, 2.789, 8.752], [7.663, 9.25, 11.336], [9.465, 2.589, 8.205], [0.504, 2.255, 7.741], [4.293, 6.802, 12.92], [8.337, 7.368, 13.07], [0.215, 10.23, 7.698], [3.215, 6.985, 10.488], [9.564, 5.928, 6.017], [5.861, 0.494, 10.413], [0.152, 10.073, 6.063], [10.403, 6.454, 14.421], [7.563, 4.231, 11.061], [8.408, 1.641, 5.768], [4.251, 2.934, 7.212], [5.741, 6.997, 7.439], [5.011, 1.044, 13.089], [5.97, 5.375, 7.36], [7.142, 5.053, 6.296], [5.816, 6.271, 10.815], [5.689, 0.572, 6.03], [8.088, 7.968, 6.894], [10.138, 7.206, 8.328], [1.615, 0.84, 11.38], [1.587, 6.266, 12.366], [7.056, 5.467, 10.219], [8.391, 1.663, 7.403], [3.59, 3.077, 10.345], [6.766, 9.087, 8.879], [2.854, 0.858, 6.076], [1.548, 0.157, 5.404], [4.211, 0.313, 5.36], [1.02, 0.673, 9.891], [9.905, 6.814, 9.85], [8.341, 6.364, 9.865], [2.913, 4.501, 10.631], [9.954, 7.981, 10.973], [2.661, 2.059, 11.163], [4.683, 4.481, 6.913], [10.33, 0.357, 13.751], [7.914, 8.595, 16.905], [3.353, 8.451, 15.121], [9.051, 2.385, 9.746], [3.076, 2.492, 6.151], [0.766, 5.422, 13.499], [0.665, 5.793, 10.071], [6.43, 4.784, 8.796], [5.102, 8.678, 11.085], [9.149, 4.119, 7.808], [4.58, 7.166, 11.391], [2.651, 0.53, 7.686], [2.004, 4.869, 14.36], [9.586, 7.378, 6.794], [9.504, 0.503, 5.369], [8.792, 3.213, 5.369], [6.974, 1.133, 5.179], [5.097, 2.821, 10.984], [6.045, 9.573, 6.524], [5.75, 1.458, 11.752], [5.433, 1.809, 7.066], [8.686, 4.574, 6.314], [9.659, 9.585, 13.029], [8.904, 8.534, 12.092], [2.08, 5.888, 10.88], [1.196, 0.878, 8.32], [8.662, 7.842, 15.714], [10.424, 8.464, 5.897], [0.354, 1.296, 12.406], [3.429, 8.136, 18.042], [1.646, 8.089, 20.118], [6.333, 4.88, 15.907], [10.246, 1.305, 22.006], [3.378, 4.052, 19.748], [2.507, 5.911, 16.606], [10.107, 3.807, 18.388], [4.492, 1.294, 18.275], [10.14, 4.995, 19.849], [10.172, 8.697, 19.503], [3.626, 9.136, 19.763], [6.746, 5.084, 23.394], [1.891, 5.363, 19.508], [4.998, 9.036, 23.759], [8.099, 5.16, 19.978], [4.998, 7.668, 22.288], [5.201, 5.077, 19.801], [3.242, 3.834, 21.808], [6.746, 6.552, 22.0], [10.25, 3.833, 21.811], [10.246, 5.082, 23.397], [3.244, 1.304, 22.003], [7.805, 1.32, 16.003], [4.994, 3.787, 23.759], [1.499, 9.033, 23.76], [8.752, 9.277, 18.052], [10.245, 6.552, 22.004], [3.633, 3.179, 17.938], [1.498, 3.786, 23.771], [1.496, 0.975, 23.821], [8.496, 0.979, 23.82], [2.805, 0.268, 18.936], [8.493, 6.231, 23.818], [6.753, 3.831, 21.811], [4.997, 0.977, 23.813], [5.373, 10.14, 19.116], [4.997, 2.418, 22.287], [6.754, 9.081, 21.805], [0.172, 1.939, 18.772], [1.496, 7.667, 22.285], [1.495, 6.229, 23.818], [8.497, 7.67, 22.286], [6.723, 3.57, 19.489], [4.489, 4.386, 15.096], [5.34, 6.676, 15.708], [1.253, 1.779, 17.15], [10.274, 6.644, 18.772], [10.246, 10.33, 23.391], [1.76, 6.907, 18.134], [5.102, 7.708, 20.204], [6.804, 7.677, 17.706], [3.248, 6.553, 22.004], [6.749, 10.333, 23.39], [10.248, 9.082, 21.804], [6.75, 4.835, 17.822], [6.705, 6.637, 19.502], [0.795, 8.671, 17.697], [1.496, 2.42, 22.295], [8.498, 2.422, 22.292], [3.246, 10.329, 23.39], [8.502, 3.787, 23.769], [8.292, 2.359, 20.147], [6.475, 1.91, 18.075], [3.245, 5.082, 23.395], [6.75, 1.304, 22.0], [4.95, 2.491, 20.138], [4.998, 6.229, 23.821], [8.5, 9.036, 23.761], [3.573, 6.354, 14.784], [3.246, 9.081, 21.803], [6.63, 2.809, 15.361], [4.992, 8.682, 16.64], [4.168, 0.257, 16.556], [7.044, 2.704, 9.909], [10.304, 4.336, 12.868], [7.673, 0.394, 19.303], [1.042, 10.438, 14.702], [8.357, 7.832, 20.193], [8.958, 1.441, 17.497], [3.069, 1.926, 14.77], [4.856, 2.559, 14.438], [2.391, 3.465, 16.074], [7.055, 9.868, 16.221], [2.321, 10.107, 12.046], [10.049, 0.193, 19.603], [1.904, 10.235, 16.816], [3.228, 10.398, 13.938], [1.563, 2.701, 20.132], [9.147, 1.252, 14.437], [9.132, 2.878, 12.001]]}, "structure_after_r2SCAN": {"cell_angstrom": [10.5, 10.5, 29.0], "elements": "O Si Si Si O O O Si O O O O O O O Si O O Si Si O O Si O O Si O O Si O Si O Si O Si O O O Si O O O O O Si Si O O O Si O O O O Si O O Si O O O O O Si O Si O Si Si Si O O O O O Hf O Hf O O Hf Hf Hf Hf Hf O O O Hf O O O O Hf O Hf O O O O O O O O O O O O O Hf O Hf Hf O Hf Hf O O O O Hf Hf O O O Hf O O Hf O Hf Hf Hf O O O Hf O O O O Hf O O Gd O Mg O Gd O O O O Mg Gd O O O Gd Gd O O Gd", "tags": "1110101001101010110001001000111010000111111011110110101010000101001110101111211111112121212222212212122212221221222111112111222111222211221221211111111111111111111", "positions_angstrom": [[8.285, 5.272, 14.692], [6.466, 9.398, 10.441], [9.145, 6.613, 14.471], [6.634, 8.382, 7.437], [7.37, 1.834, 12.074], [3.826, 2.789, 8.752], [7.777, 9.127, 11.333], [9.465, 2.589, 8.205], [0.504, 2.255, 7.741], [4.461, 6.735, 12.864], [8.589, 7.298, 13.085], [0.215, 10.23, 7.698], [3.41, 6.914, 10.394], [9.564, 5.928, 6.017], [6.039, 0.48, 10.479], [0.152, 10.073, 6.063], [10.727, 6.318, 14.372], [7.644, 4.159, 11.054], [8.408, 1.641, 5.768], [4.251, 2.934, 7.212], [5.741, 6.997, 7.439], [5.124, 0.919, 13.135], [5.97, 5.375, 7.36], [7.142, 5.053, 6.296], [6.014, 6.312, 10.793], [5.689, 0.572, 6.03], [8.088, 7.968, 6.894], [10.138, 7.206, 8.328], [1.716, 0.759, 11.317], [1.786, 6.272, 12.288], [7.17, 5.395, 10.194], [8.391, 1.663, 7.403], [3.694, 3.01, 10.364], [6.766, 9.087, 8.879], [2.854, 0.858, 6.076], [1.548, 0.157, 5.404], [4.211, 0.313, 5.36], [1.022, 0.714, 9.878], [10.028, 6.768, 9.844], [8.497, 6.243, 9.886], [3.021, 4.43, 10.656], [10.09, 7.942, 10.957], [2.815, 1.936, 11.16], [4.683, 4.481, 6.913], [10.545, 0.296, 13.744], [8.549, 8.58, 16.916], [3.876, 8.395, 15.062], [9.118, 2.352, 9.756], [3.076, 2.492, 6.151], [1.126, 5.337, 13.442], [0.836, 5.794, 9.987], [6.43, 4.784, 8.796], [5.187, 8.683, 11.129], [9.149, 4.119, 7.808], [4.733, 7.129, 11.344], [2.651, 0.53, 7.686], [2.408, 4.838, 14.282], [9.586, 7.378, 6.794], [9.504, 0.503, 5.369], [8.792, 3.213, 5.369], [6.974, 1.133, 5.179], [5.204, 2.75, 10.988], [6.045, 9.573, 6.524], [5.86, 1.432, 11.84], [5.433, 1.809, 7.066], [8.686, 4.574, 6.314], [9.755, 9.597, 13.006], [9.06, 8.487, 12.094], [2.243, 5.857, 10.81], [1.196, 0.878, 8.32], [9.06, 7.664, 15.704], [10.424, 8.464, 5.897], [0.551, 1.225, 12.404], [4.249, 8.11, 18.008], [2.42, 8.213, 20.061], [6.758, 4.655, 15.784], [11.064, 1.471, 21.928], [4.108, 4.128, 19.66], [3.001, 5.922, 16.532], [10.912, 3.978, 18.344], [5.256, 1.369, 18.283], [10.911, 5.161, 19.789], [10.948, 8.821, 19.402], [4.349, 9.208, 19.686], [7.564, 5.25, 23.316], [2.686, 5.493, 19.422], [5.816, 9.202, 23.681], [8.856, 5.276, 19.797], [5.816, 7.834, 22.21], [6.023, 5.188, 19.655], [4.06, 3.999, 21.73], [7.564, 6.717, 21.922], [11.068, 3.999, 21.733], [11.064, 5.248, 23.319], [4.062, 1.47, 21.925], [8.319, 1.324, 16.2], [5.811, 3.952, 23.681], [2.317, 9.198, 23.682], [9.475, 9.297, 17.972], [11.063, 6.718, 21.926], [4.303, 3.199, 17.875], [2.316, 3.952, 23.693], [2.313, 1.141, 23.743], [9.314, 1.145, 23.742], [3.577, 0.315, 18.79], [9.31, 6.396, 23.74], [7.571, 3.997, 21.733], [5.815, 1.143, 23.735], [6.068, 10.277, 19.273], [5.815, 2.584, 22.209], [7.572, 9.247, 21.727], [0.688, 2.062, 18.864], [2.314, 7.833, 22.208], [2.313, 6.395, 23.74], [9.315, 7.835, 22.208], [7.519, 3.666, 19.357], [4.84, 4.17, 15.112], [5.833, 6.515, 15.622], [1.809, 1.874, 17.292], [11.048, 6.794, 18.737], [11.064, 10.495, 23.313], [2.499, 7.042, 18.063], [5.861, 7.843, 20.184], [7.419, 7.712, 17.751], [4.066, 6.719, 21.926], [7.566, 10.498, 23.312], [11.066, 9.248, 21.726], [7.443, 4.555, 17.579], [7.436, 6.774, 19.564], [1.596, 8.823, 17.66], [2.313, 2.586, 22.217], [9.316, 2.588, 22.215], [4.063, 10.495, 23.312], [9.319, 3.953, 23.692], [9.142, 2.479, 20.061], [7.267, 1.837, 18.098], [4.063, 5.247, 23.317], [7.568, 1.469, 21.922], [5.744, 2.638, 20.058], [5.816, 6.395, 23.743], [9.318, 9.202, 23.683], [4.045, 6.202, 14.772], [4.063, 9.247, 21.725], [7.025, 2.631, 15.384], [5.636, 8.647, 16.419], [5.106, 0.463, 16.483], [7.159, 2.558, 10.029], [10.713, 4.211, 12.792], [8.318, 0.322, 19.556], [1.28, 10.281, 14.614], [9.133, 7.989, 20.146], [9.693, 1.542, 17.472], [3.26, 1.575, 14.992], [5.175, 2.013, 14.896], [2.768, 3.493, 16.114], [7.718, 9.847, 16.218], [2.377, 9.922, 11.814], [10.665, 0.264, 19.62], [2.598, 10.528, 16.674], [3.378, 10.083, 13.686], [2.343, 2.824, 20.083], [9.47, 1.289, 14.448], [9.293, 2.843, 12.101]]}, "run_times": ["melt and quench of 2 cells with the learned potential PET-MAD, 64 runs (163 atoms): 2,871 to 4,697 s each on 4 vCPUs (AMD EPYC).", "r²SCAN relaxation in VASP, 126 runs (163 atoms): 988 to 4,144 s each on 16 vCPUs (AMD EPYC, Intel Xeon).", "HSE06 single point in VASP, 4 runs (163 atoms): 1,244 to 1,640 s each on 16 vCPUs (AMD EPYC, Intel Xeon)."]}